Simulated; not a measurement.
{"formula": "KI", "space_group": "Fm-3m", "property": "the electronic and static permittivities, Born charges and optical vibrations at Γ", "method": {"name": "the dielectric response, starting from the crystal as relaxed in r²SCAN", "program": "our DFT code", "run_in": "r²SCAN", "as_run": ["Our DFT code calculated the response to a field and the vibrations at Γ by perturbation theory in r²SCAN, for the relaxed crystal."], "by_quantity": ["birefringence: r²SCAN, of the electrons alone, at long wavelengths; in size", "refractive index: r²SCAN, of the electrons alone, at long wavelengths"], "in_general": "Perturbation theory gives the electronic permittivity and, except in most magnets, the Born charges. Where it can't take the ground state's functional, another stands in. Harmonic vibrations give the ions' part. Against measurements, r²SCAN's electronic permittivity was typically 5% off (HSE06's 2%), at worst 31% high or 66% low, and the top frequency 3%. Across 120 crystals, r²SCAN's static permittivity was typically 4% off below 20, and 21% above. Our DFT code gives the electrons' response and force constants. A repeat uses VASP. Our own scripts take slopes where runs give only forces or Berry phases, impose symmetry and sum rules, find the modes, and apply Gonze and Lee's formulas."}, "notes": ["Our DFT code calculated the response to a field and the vibrations at Γ by perturbation theory in r²SCAN, for the relaxed crystal."], "values": {"electronic_permittivity": 2.73, "static_permittivity": 5.0, "refractive_index": 1.651, "birefringence": 0, "lowest_optical_vibration_at_Γ_in_cm⁻¹": 101, "highest_vibration_at_Γ_without_the_longitudinal_shift_in_cm⁻¹": 101, "highest_vibration_at_Γ_with_the_longitudinal_shift_in_cm⁻¹": 137}, "structure": {"cell": {"a": 7.093}, "sites": [["K", "4a", 0, 0, 0], ["I", "4b", 0.5, 0.5, 0.5]], "relaxed_in": "r²SCAN", "starting_structure": "a measured one from the Crystallography Open Database"}, "notes_on_the_results": {"notes": ["Electronic permittivity ε∞, with the ions held: 2.73. Well below the gap and above the vibrations, the mean gives a refractive index of 1.651.", "Born charges in e, as means over directions: K +1.12, I −1.12.", "Static permittivity, with the ions free and the cell held: 5.00. The ions' part comes from the vibration at 101 cm⁻¹, whose kinetic energy is 76% K and 24% I.", "Optical vibrations at Γ, without the longitudinal shift, in cm⁻¹: 101* (×3). Those marked * are infrared-active. With the field that a long polar wave brings, the highest frequency in any direction is 137 cm⁻¹."]}, "run_times": {"this_calculation": ["Our DFT code, r²SCAN DFPT Γ-point phonons, permittivity and Born charges with their ground state (2 atoms, 5×5×5 k-mesh, 6×6×6 k-mesh for the field's response in a reduced basis): 70 s on 4 vCPUs (Intel Xeon)."]}}